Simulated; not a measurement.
{"formula": "Rh6Zn5Si", "space_group": "Immm", "property": "optical response and colour of a metal", "method": {"name": "r²SCAN", "program": "dft", "known_error": "In our tests on 21 metals, its reflectance near 633 nm missed the measured one by 4 percentage points in the median, but by 19 to 28 in copper, TiN and AuAl₂, and in an earlier test by 38 in VN."}, "notes": ["The spectrum is that of independent particles, without local fields or spin–orbit coupling. The free electrons' damping isn't calculated, but taken as 0.1 eV. The transitions between bands are smeared by 0.1 eV, and their lifetimes, which would smooth peaks and dips, are left out.", "A reflectance is a flat surface's at normal incidence, and the colour is that of its mirror reflection in daylight. They and ε are means over polarisations. The film is free-standing and has that mean ε, and the sunlight is AM1.5G. The sphere is far smaller than the wavelength, and a value for a range is a mean over photon energy.", "The lowest plasmon is taken as the first energy at which ε₁ rises through zero with an ε₂ under 2, or under 5 if that zero is sharp. The strongest peak of energy loss can lie far higher. Over 8 eV ε₁ often grazes zero, so the plasmon can be many eV wide, and another zero could have counted. Its energy hasn't been tested against measurement."], "structure": {"cell": {"a": 4.191, "b": 5.974, "c": 12.57}, "sites": [["Rh", "4g", 0, 0.2652, 0], ["Rh", "8l", 0, 0.2418, 0.3397], ["Zn", "2b", 0, 0.5, 0.5], ["Zn", "4i", 0, 0, 0.1657], ["Zn", "4j", 0.5, 0, 0.3244], ["Si", "2c", 0.5, 0.5, 0]], "relaxed_in": "r²SCAN", "starting_structure": "a guess, made by putting other elements into another crystal's structure, and relaxing or resizing it with learned potentials"}, "values": {"unscreened_plasma_energy_of_free_electrons_eV": 5.99, "least_unscreened_plasma_energy_over_polarisations_eV": 5.82, "polarisation_of_plasmon_and_onset": "none, as they are those of the mean ε", "lowest_plasmon_eV": 19.36, "interband_onset_eV": null, "reflectance_percent": {"450 nm": 50, "550 nm": 50, "633 nm": 49, "650 nm": 49}, "permittivity_at_633_nm": {"ε1": 0.48, "ε2": 15}, "interband_ε2": {"0.5 eV": 31, "0.75 eV": 20, "1 eV": 16, "1.25 eV": 13, "1.5 eV": 13, "2 eV": 15, "3 eV": 12, "5 eV": 4.6}, "colour_CIELAB": {"L*": 76, "a*": -2, "b*": -1, "C*": 2}, "sunlight_absorbed_by_an_opaque_piece_percent": 40, "daylight_through_a_10_nm_film_percent": 28, "width_of_hyperbolic_range_eV": 0.0, "absorption_of_a_small_sphere_in_water_um2_per_um3": {"400 to 700 nm": 18, "700 to 1350 nm": 7.8}, "mean_interband_ε2_from_800_to_2500_nm": 17}, "ground_state": {"method": "r²SCAN", "program": "dft", "energy_above_hull_meV_per_atom": 0, "magnetic_order": "none"}, "notes_on_the_results": {"notes": ["The free electrons' plasma energy is 5.99 eV (6.1 along a, 6.0 along b and 5.8 along c). The mean ε₁ first rises through zero at 1.88 eV, but with an ε₂ of 15 that is too damped to count as a plasmon. The lowest zero that is sharp, or has little loss, is the plasmon at 19.36 eV.", "Up to 8 eV, the mean ε₂ of the transitions between bands has local peaks of 16 at 2.3 eV and 7.2 at 6.1 eV. It is already over 1 at 0.3 eV, the lowest energy that is looked at, so no onset is given. A clear window, in which it stays under 1 just above the plasmon, is looked for only where the plasmon lies under 5 eV.", "Between 0.5 and 5 eV, a small sphere of it in water absorbs with its most prominent peak at 4.52 eV, where its cross-section for each volume is 68 μm² per μm³ and ε is −0.50 + 5.3i for the polarisation that absorbs most. The sphere's plasmon needs ε₁ near −3.5 and a small ε₂.", "From 2.23 eV to 2.51 eV, ε₁ is negative for one polarisation and positive for another, and that is the widest of several such stretches. But to count as hyperbolic it has to be larger in size than ε₂ in both, and no such range is 0.05 eV wide. Within that stretch it comes nearest at 2.40 eV, where ε is −1.6 + 16i along a, −0.46 + 17i along b and 0.70 + 15i along c."]}, "run_times": {"this_property": ["r²SCAN single point with independent-particle optics (12 atoms, 432 k-points, 165 bands, k·p interpolation between the k-points): 3.7 min on 4 vCPUs (AMD EPYC)."]}}